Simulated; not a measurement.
{"formula": "BaRhO3", "space_group": "P6_3/mmc", "property": "magnetic moments under pressure", "method": {"name": "r²SCAN, from cells of slightly less and more volume with the shape and atoms relaxed, at 0 K", "program": "dft", "known_error": "In our tests of r²SCAN on three strongly magnetic metals, the net moment's fall with pressure was within 12% of the measured one in two of them, but three times too small in YFe₂, and in 29 crystals whose d ln m/d ln V was 1 or more, another meta-GGA found no magnetic order in half, and typically differed by a factor of two in the rest."}, "notes": ["The remaining notes are on the crystal's structure and ground state.", "A crystal with this formula and space group has been made, but this one began from another, predicted structure, and needn't have the same arrangement of atoms.", "Without a U, r²SCAN can turn an insulating oxide or halide with moments into a metal.", "r²SCAN can give a metal moments that are too large, or that the real one lacks, and can choose the wrong order."], "caution": "Some of these results are doubtful; see the notes after them.", "structure": {"cell": {"a": 5.757, "c": 4.983}, "sites": [["Ba", "2c", "1/3", "2/3", 0.25], ["Rh", "2a", 0, 0, 0], ["O", "6h", 0.8426, 0.6852, 0.25]], "relaxed_in": "r²SCAN", "starting_structure": "a calculated one from the Alexandria database"}, "values": {"log_moment_slope_with_log_volume": 0.27, "hydrostatic_bulk_modulus_GPa": 91.5}, "ground_state": {"method": "r²SCAN", "program": "dft", "energy_above_hull_meV_per_atom": 5, "magnetic_order": "ferromagnetic", "kind_of_order_is_decided_in_this_method": false}, "notes_on_the_results": {"notes": ["With 2% less and more volume (steps of 0.02 in ln V), and the shape and atoms relaxed, in the same magnetic order, the pressure changes by +1.93 and −1.73 GPa, which is a bulk modulus of 91.5 GPa. Each 1% of volume changes a by 0.39% and c by 0.22%.", "The integral of the spin density's size, which is 0.10 μB per atom, changes by −0.70% when squeezed and by +0.37% when stretched, so d ln m/d ln V is 0.27. The net moment changes by −0.003 and +0.002 μB per formula unit.", "In this method a strain lowers the structure's energy, so it is mechanically unstable, and these results are for it with its symmetry kept.", "The remaining notes are on the crystal's structure and ground state.", "The crystal lies 5 meV per atom above another structure of this formula, one from our own calculations in space group Pnma.", "The magnetic order is undecided, since the lowest states are too close to rank with confidence.", "The Rh ions lie on a symmetry axis and, by a rough count from the net moment, may have their d level partly filled, and no run started from a Jahn–Teller distortion that alternates from ion to ion. So r²SCAN could have missed a gap that needs such a distortion, or an order of the orbitals or charges."]}, "run_times": {"this_property": ["r²SCAN relaxation in a fixed cell, 5 runs (10 atoms, 810 k-points, spin-polarised): from 19 s (2 steps) to 34 s (3 steps) on 16 vCPUs (Intel Xeon), summing to 2.2 min."]}}